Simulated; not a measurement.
{"formula": "TlLa(SeO3)2", "space_group": "C2/c", "property": "orbital make-up of the electronic states", "method": {"name": "r²SCAN, with Löwdin's projections of the states", "program": "our DFT code", "known_error": "In our tests on 61 crystals, our DFT code and VASP agreed within 0.05 eV on a centre and 1 point on a share nine times in ten, but another choice of orbitals often changes a share by 10 to 60% of itself, and typically moves a centre by 0.1 eV, or by 0.3 for an early metal's d and 0.7 for a metal's p."}, "notes": ["Our DFT code projects the states on free atoms' orbitals, made orthogonal by Löwdin's method, and our own script averages over energy, so counts and shares are approximate.", "A shell's centre is the mean energy of the middle 80% of its filled states, over all its element's atoms, and its marks are the means around their 10% and 90% points. Its count includes its share of the bonds, so a formally empty shell has one too.", "What a shell has below the lowest energy that is counted, as in the 2s bands of N, O and F, is left out, so its count can be short.", "Energies are from the valence-band top, and states are counted down to −12 eV, or −17 for Tl 6s. A shell may have gaps between its marks, so its centre is a mean and needn't be a level. Weight in a distant band can pull a mark far out, and the centre too.", "The shares of the highest filled and the lowest empty state are means over any states that are degenerate with them. Those within 0.3 eV can differ, since a flatter band nearby can outweigh that state.", "The rest of the states lies in shells that aren't named, such as most elements' outer s, or in no orbital, as between the atoms. Most metals' empty p shells aren't projected on, so their neighbours' counts and shares take in part of that weight.", "The d shell of La is wide enough to take in part of the neighbours' states, so its weight in the filled states can be too high.", "The f shell of La is empty in the free atom, so its count is mixed in from other states, and its weight in the filled states depends much on the projection.", "r²SCAN puts the empty f levels of La too low, so their share of the lowest empty states can be too high.", "These states are calculated without spin–orbit coupling, which would split Se 4p and Tl 6p.", "The remaining notes are on the crystal's structure and ground state.", "The gap in r²SCAN is typically 20 to 30% too narrow, by our tests."], "structure": {"cell": {"a": 8.665, "b": 10.941, "c": 7.784, "beta": 106.44}, "sites": [["Tl", "4e", 0, 0.1624, 0.25], ["La", "4e", 0, 0.562, 0.25], ["Se", "8f", 0.2044, 0.1221, 0.8035], ["O", "8f", 0.0939, 0.3862, 0.074], ["O", "8f", 0.1857, 0.2687, 0.7326], ["O", "8f", 0.2232, 0.0403, 0.6264]], "relaxed_in": "r²SCAN", "starting_structure": "a calculated one from the Alexandria database"}, "values": {"filled_shells": {"Tl 6s": {"electrons_per_atom": 1.9, "centre_eV": -2.67, "lower_mark_eV": -4.7, "upper_mark_eV": -0.2}, "Tl 6p": {"electrons_per_atom": 0.5, "centre_eV": -2.3, "lower_mark_eV": -5.7, "upper_mark_eV": -0.4}, "La 5d": {"electrons_per_atom": 1.1, "centre_eV": -3.23, "lower_mark_eV": -6.2, "upper_mark_eV": -1.1}, "La 4f": {"electrons_per_atom": 0.2, "centre_eV": -2.07, "lower_mark_eV": -5.3, "upper_mark_eV": -0.6}, "Se 4p": {"electrons_per_atom": 2.1, "centre_eV": -4.74, "lower_mark_eV": -6.3, "upper_mark_eV": -1.2}, "O 2p": {"electrons_per_atom": 4.8, "centre_eV": -2.46, "lower_mark_eV": -5.6, "upper_mark_eV": -0.7}}, "shares_within_0.3_eV_of_the_valence_band_top_percent": {"O 2p": 64, "Tl 6s": 14, "Se 4p": 9, "Tl 6p": 2, "La 5d": 1, "the rest": 10}, "shares_within_0.3_eV_of_the_conduction_band_bottom_percent": {"Se 4p": 30, "Tl 6p": 19, "O 2p": 17, "La 5d": 10, "La 4f": 7, "the rest": 16}, "shares_of_the_highest_filled_state_percent": {"O 2p": 63, "Tl 6s": 19, "Se 4p": 6, "Tl 6p": 1, "the rest": 9}, "shares_of_the_lowest_empty_state_percent": {"Se 4p": 29, "Tl 6p": 18, "O 2p": 16, "La 5d": 12, "La 4f": 6, "the rest": 19}}, "ground_state": {"method": "r²SCAN", "program": "our DFT code", "energy_above_hull_meV_per_atom": 15, "magnetic_order": "none"}, "run_times": {"this_property": ["Our DFT code, r²SCAN single point with density of states (20 atoms, 4×4×4 k-mesh, 648-point k-mesh for the density of states): 69 s on 16 vCPUs (Intel Xeon)."]}}